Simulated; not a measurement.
{"material": "amorphous SiO₂/largely crystalline HfO₂ with an oxide layer of 50% Mg and 50% Po, at 10.9×10¹⁴ cations/cm²", "family": "thinner and thicker dipole layers between amorphous silica and largely crystalline hafnia", "design": {"dopant": "Mg", "codopant": "Po", "share": 50, "cations": 12}, "added_cations_1e14_per_cm2": {"Mg": 5.44, "Po": 5.44}, "method": "Learned potentials made this structure. NEP89 quenched the two films, and PET-MAD relaxed them, and then, with every mass set to 25 u, melted the middle of the stack at 5000 K, held it at 3200 K for 4.5 ps, cooled it to 1400 K in 9 ps and then to 100 K, and relaxed it. r²SCAN at 500 eV (PAW, Γ point, dipole correction) then relaxed it for up to 12 steps, towards 0.12 eV/Å. Atoms tagged 0 stayed where the potentials put them, and those tagged 2 moved as one body. The undoped stacks' and crystalline oxides' values were calculated beforehand in the DFT code, with the same PAW files. A threshold shift is the vacuum step of a blank, which is the same stack with a layer of HfO₂, less this stack's. The blank's layer has as many cations as this one. What HSE06 adds to the blank is taken from a blank with eight. No cell was tested for whether bonds still join the silica to the hafnia.", "check_against_measurements": "At this dose the method failed its check. With La, Al and Y, mean shifts from the blank were 0.37 V off, where predicting no shift gives 0.29, though the three came out in the measured order. From the stack with no layer, which wasn't the check's zero, they were 0.20 V off. The measured values were interpolated or scaled from other doses, and the other elements and quantities are unchecked at this one. Measured with Mg alone, in other stacks: −0.2 V (Ritzenthaler et al., ICICDT 2015) and −0.5 V (Sato et al., VLSI Symposium 2008), both at unknown doses. No measured shift was compared for Po.", "limits": "There is no silicon channel, gate metal or fixed charge, and the layer was put at the interface by hand. The potentials have no explicit long-range electrostatics. PET-MAD's energies favour large dipoles more than r²SCAN's do, so it probably exaggerates differences between layers. The slab's free faces can set its gap. The melt's height is fixed by an assumed volume for each oxide, which the added thickness mostly repeats.", "note": "This is one small glass. Its step scatters from glass to glass by 0.6 to 1.2 V, depending on the layer, so only the mean of many is a prediction. A state's shares are as the DFT code divides it among the atoms, and another division would give other shares.", "zero_of_the_shifts": "The blank only adds HfO₂ to HfO₂, which should shift nothing, yet its vacuum step lies 0.41 ± 0.05 V from that of the stack with no layer, for an unknown cause. So the zero of these shifts is unsure by about that much, and those from the blank were mostly more negative than the measured ones.", "threshold_shift_of_all_cells_V": {"mean": -0.661, "standard_error": 0.072, "cells": 127, "mean_from_the_stack_with_no_layer": -0.252}, "r2SCAN": {"vacuum_step_hafnia_less_silica_eV": -1.266, "slab_gap_eV": 3.566, "highest_filled_state_shares": {"Si": 0.03, "O": 0.95, "Hf": 0.0, "Po": 0.01, "Mg": 0.02}, "lowest_empty_state_shares": {"Si": 0.0, "O": 0.47, "Hf": 0.12, "Po": 0.4, "Mg": 0.01}, "threshold_shift_V": -0.099, "largest_force_left_eV_per_angstrom": 0.19, "dopants": {"Mg": {"effective_coordination_number": 4.35, "oxygen_bond_angstrom": 2.05, "share_of_its_oxygens_on_Si": 0.35, "share_of_its_oxygens_on_Hf": 0.65}, "Po": {"effective_coordination_number": 3.9, "oxygen_bond_angstrom": 2.11, "share_of_its_oxygens_on_Si": 0.39, "share_of_its_oxygens_on_Hf": 0.52}}, "Si_O_Si_bridges": 40, "oxygens_on_one_Si": 16, "O_O_bonds": 0}, "structure_from_the_learned_potentials": {"cell_angstrom": [10.5, 10.5, 30.0], "elements": "Si O O O O Si Si O O O Si O Si O O Si Si O Si Si O O O O O O O Si O O Si O O O O O O O Si O Si Si O O Si O Si O O O O Si O O O O Si O O O Si O O Si O O Si O O Si Si Si O O O O Hf O O Hf Hf O O O O O Hf O O O O O Hf O O O Hf O O O O O O Hf O O Hf Hf Hf O O O O O Hf O O Hf Hf Hf O O Hf O O Hf O O O O Hf Hf O O Hf O Hf O Hf Hf O Hf Hf O Po O O Mg O O O Mg O Po Po O Mg O O O O O O Po Po Mg Mg O O O O O Po Mg", "tags": "111110100100100011010101010011010011110010011010100100100001111001011011112111211211121112121122212211112122121221111112222221212122112222122222111111111111111111111111111111", "positions_angstrom": [[2.257, 2.405, 17.352], [9.546, 10.008, 11.814], [1.916, 8.641, 11.517], [3.633, 8.734, 17.509], [6.132, 6.149, 10.777], [1.683, 9.349, 5.885], [9.223, 6.763, 9.558], [3.358, 4.165, 8.481], [4.925, 0.256, 5.643], [9.792, 1.74, 10.44], [9.61, 0.079, 6.069], [5.833, 0.377, 8.109], [3.754, 1.882, 11.396], [0.012, 7.313, 8.761], [5.95, 8.423, 5.313], [5.747, 9.278, 8.379], [8.254, 1.665, 9.897], [0.093, 3.834, 12.38], [7.364, 8.308, 6.157], [6.744, 2.31, 12.426], [2.105, 6.207, 7.728], [0.444, 6.338, 12.606], [8.967, 1.576, 5.891], [2.039, 0.927, 16.714], [4.511, 8.769, 7.434], [5.42, 8.618, 9.813], [7.072, 8.589, 7.741], [4.584, 9.181, 5.84], [9.396, 3.25, 14.915], [3.608, 0.214, 11.415], [1.116, 0.447, 8.19], [6.909, 3.716, 13.197], [8.209, 4.13, 6.582], [3.106, 8.949, 5.162], [1.327, 0.813, 11.771], [4.446, 7.796, 12.085], [7.76, 0.113, 10.061], [7.149, 0.934, 13.153], [8.014, 2.541, 6.814], [8.266, 6.064, 8.482], [10.258, 0.955, 11.767], [0.682, 6.831, 7.357], [0.907, 7.991, 6.278], [10.039, 1.488, 13.289], [8.261, 9.389, 11.036], [1.533, 2.036, 8.175], [0.031, 2.993, 13.814], [8.243, 2.182, 8.385], [1.536, 5.146, 10.283], [2.145, 10.183, 7.197], [6.48, 2.259, 6.406], [2.131, 10.139, 11.029], [10.131, 0.107, 7.627], [10.202, 5.732, 6.701], [1.46, 2.945, 14.575], [7.892, 6.78, 5.988], [8.597, 5.654, 6.932], [3.987, 2.076, 7.215], [8.492, 9.428, 5.75], [9.479, 5.539, 10.638], [0.382, 5.166, 11.46], [3.719, 6.51, 9.77], [7.475, 2.639, 10.947], [5.31, 1.259, 6.847], [0.48, 10.253, 5.191], [3.606, 2.06, 9.813], [3.064, 2.584, 8.413], [1.478, 10.206, 9.56], [8.675, 8.078, 10.236], [2.675, 5.5, 9.048], [4.968, 7.199, 10.603], [9.678, 6.736, 13.682], [5.276, 0.33, 18.992], [7.346, 0.244, 21.019], [2.041, 9.307, 23.024], [0.378, 2.716, 20.505], [3.936, 4.05, 19.643], [0.356, 7.978, 21.112], [9.039, 9.307, 23.023], [6.845, 10.072, 16.166], [0.283, 9.434, 19.682], [3.791, 8.981, 24.837], [3.901, 7.897, 20.457], [7.808, 5.072, 16.653], [0.85, 3.178, 17.582], [2.037, 1.334, 22.823], [7.241, 4.217, 19.482], [10.497, 0.151, 21.216], [3.766, 5.472, 21.23], [5.54, 4.055, 23.023], [8.871, 5.596, 19.131], [9.041, 4.059, 23.026], [5.56, 6.774, 20.787], [8.975, 10.472, 15.844], [3.79, 1.288, 24.777], [0.289, 6.54, 24.787], [3.792, 10.42, 23.306], [9.293, 0.448, 18.893], [7.29, 6.539, 24.782], [2.041, 4.059, 23.021], [1.69, 7.833, 19.021], [7.137, 7.937, 20.622], [3.963, 0.145, 21.196], [3.718, 9.604, 19.39], [0.293, 3.729, 24.836], [7.314, 5.433, 21.176], [5.54, 7.834, 24.413], [0.289, 10.422, 23.307], [5.597, 1.477, 20.694], [7.289, 3.729, 24.838], [5.51, 5.463, 19.258], [0.289, 8.982, 24.836], [9.038, 1.335, 22.826], [5.638, 2.964, 18.98], [1.986, 6.654, 20.734], [4.008, 2.786, 21.097], [0.239, 5.459, 21.031], [9.1, 1.644, 20.646], [9.006, 6.942, 20.705], [9.039, 7.835, 24.413], [9.041, 6.586, 22.829], [3.792, 6.539, 24.785], [5.54, 2.583, 24.412], [5.538, 1.334, 22.826], [0.29, 1.289, 24.779], [0.168, 4.262, 19.201], [7.288, 8.98, 24.837], [8.345, 5.951, 13.235], [5.538, 6.582, 22.829], [4.875, 0.326, 16.057], [9.04, 2.584, 24.412], [2.039, 7.836, 24.417], [1.974, 10.489, 19.426], [2.164, 5.114, 19.298], [0.29, 5.174, 23.314], [5.541, 9.305, 23.021], [3.791, 5.172, 23.311], [7.291, 1.288, 24.784], [3.027, 9.865, 15.904], [7.291, 5.171, 23.311], [2.039, 6.586, 22.832], [2.04, 2.584, 24.409], [7.291, 10.422, 23.31], [3.79, 3.73, 24.837], [9.202, 1.702, 16.983], [2.927, 2.393, 18.85], [5.225, 2.074, 11.958], [2.169, 1.611, 20.771], [1.746, 9.783, 14.185], [9.217, 8.274, 19.173], [7.327, 2.787, 20.901], [7.372, 5.164, 11.777], [7.133, 8.789, 11.984], [2.291, 6.858, 17.288], [5.66, 9.643, 13.048], [9.934, 6.012, 15.147], [8.024, 4.577, 14.673], [0.366, 5.904, 17.64], [2.936, 5.495, 14.322], [4.035, 8.709, 14.477], [9.721, 8.28, 13.865], [2.87, 2.932, 12.232], [3.516, 3.129, 16.555], [9.029, 6.635, 16.946], [3.38, 3.603, 14.256], [7.541, 9.466, 19.378], [10.205, 10.015, 14.31], [8.884, 3.076, 18.907], [1.51, 8.208, 16.095], [6.96, 8.909, 17.618], [7.163, 1.571, 16.922], [6.695, 8.92, 14.585], [2.472, 7.908, 13.375], [5.163, 1.784, 17.444]]}, "structure_after_r2SCAN": {"cell_angstrom": [10.5, 10.5, 30.0], "elements": "Si O O O O Si Si O O O Si O Si O O Si Si O Si Si O O O O O O O Si O O Si O O O O O O O Si O Si Si O O Si O Si O O O O Si O O O O Si O O O Si O O Si O O Si O O Si Si Si O O O O Hf O O Hf Hf O O O O O Hf O O O O O Hf O O O Hf O O O O O O Hf O O Hf Hf Hf O O O O O Hf O O Hf Hf Hf O O Hf O O Hf O O O O Hf Hf O O Hf O Hf O Hf Hf O Hf Hf O Po O O Mg O O O Mg O Po Po O Mg O O O O O O Po Po Mg Mg O O O O O Po Mg", "tags": "111110100100100011010101010011010011110010011010100100100001111001011011112111211211121112121122212211112122121221111112222221212122112222122222111111111111111111111111111111", "positions_angstrom": [[2.675, 2.577, 17.205], [9.508, 10.027, 11.816], [1.948, 8.75, 11.566], [4.039, 8.904, 17.454], [6.115, 6.215, 10.844], [1.683, 9.349, 5.885], [9.214, 6.786, 9.544], [3.358, 4.165, 8.481], [4.925, 0.256, 5.643], [9.658, 1.818, 10.54], [9.61, 0.079, 6.069], [5.833, 0.377, 8.109], [3.741, 2.034, 11.405], [0.012, 7.313, 8.761], [5.95, 8.423, 5.313], [5.747, 9.278, 8.379], [8.163, 1.687, 9.898], [0.031, 3.876, 12.367], [7.364, 8.308, 6.157], [6.728, 2.478, 12.411], [2.105, 6.207, 7.728], [0.588, 6.332, 12.568], [8.967, 1.576, 5.891], [2.388, 1.093, 16.619], [4.511, 8.769, 7.434], [5.396, 8.646, 9.817], [7.072, 8.589, 7.741], [4.584, 9.181, 5.84], [9.51, 3.313, 14.951], [3.604, 0.366, 11.518], [1.116, 0.447, 8.19], [7.11, 3.866, 13.152], [8.209, 4.13, 6.582], [3.106, 8.949, 5.162], [1.269, 0.888, 11.736], [4.416, 7.867, 12.086], [7.728, 0.116, 10.036], [7.148, 1.086, 13.117], [8.014, 2.541, 6.814], [8.266, 6.064, 8.482], [10.196, 0.982, 11.799], [0.682, 6.831, 7.357], [0.907, 7.991, 6.278], [10.094, 1.514, 13.342], [8.242, 9.41, 11.011], [1.533, 2.036, 8.175], [0.092, 3.038, 13.786], [8.243, 2.182, 8.385], [1.501, 5.129, 10.23], [2.145, 10.183, 7.197], [6.48, 2.259, 6.406], [2.156, 10.236, 11.057], [10.131, 0.107, 7.627], [10.202, 5.732, 6.701], [1.543, 3.064, 14.506], [7.892, 6.78, 5.988], [8.597, 5.654, 6.932], [3.987, 2.076, 7.215], [8.492, 9.428, 5.75], [9.464, 5.601, 10.674], [0.392, 5.18, 11.429], [3.705, 6.504, 9.799], [7.26, 2.637, 10.844], [5.31, 1.259, 6.847], [0.48, 10.253, 5.191], [3.692, 2.076, 9.799], [3.064, 2.584, 8.413], [1.525, 10.252, 9.569], [8.659, 8.096, 10.222], [2.675, 5.5, 9.048], [4.936, 7.245, 10.627], [9.92, 6.84, 13.68], [5.82, 0.512, 18.91], [7.857, 0.445, 20.949], [2.556, 9.515, 22.938], [0.904, 2.897, 20.397], [4.439, 4.249, 19.553], [0.857, 8.19, 21.049], [9.554, 9.515, 22.937], [7.276, 10.26, 16.121], [0.776, 9.628, 19.598], [4.306, 9.188, 24.751], [4.4, 8.082, 20.346], [8.136, 5.211, 16.844], [1.282, 3.33, 17.524], [2.552, 1.542, 22.737], [7.73, 4.436, 19.332], [11.01, 0.355, 21.125], [4.272, 5.665, 21.136], [6.055, 4.263, 22.937], [9.397, 5.803, 19.085], [9.556, 4.267, 22.94], [6.07, 6.968, 20.703], [9.384, 10.627, 15.845], [4.305, 1.496, 24.691], [0.804, 6.748, 24.702], [4.307, 10.628, 23.22], [9.759, 0.628, 18.838], [7.805, 6.747, 24.696], [2.556, 4.266, 22.936], [2.113, 7.954, 18.94], [7.638, 8.142, 20.534], [4.483, 0.339, 21.103], [4.256, 9.804, 19.317], [0.808, 3.937, 24.75], [7.811, 5.634, 21.069], [6.055, 8.042, 24.327], [0.804, 10.63, 23.222], [6.124, 1.685, 20.614], [7.804, 3.937, 24.752], [5.992, 5.673, 19.161], [0.804, 9.19, 24.75], [9.553, 1.543, 22.74], [6.127, 3.172, 18.878], [2.491, 6.841, 20.654], [4.481, 2.96, 20.974], [0.757, 5.658, 20.945], [9.597, 1.838, 20.572], [9.511, 7.156, 20.649], [9.554, 8.043, 24.328], [9.556, 6.794, 22.743], [4.306, 6.746, 24.699], [6.054, 2.791, 24.326], [6.053, 1.542, 22.741], [0.805, 1.496, 24.693], [0.669, 4.447, 19.127], [7.803, 9.188, 24.751], [8.48, 6.233, 13.274], [6.053, 6.79, 22.743], [5.259, 0.504, 15.989], [9.555, 2.791, 24.326], [2.554, 8.044, 24.331], [2.497, 10.661, 19.338], [2.667, 5.287, 19.188], [0.805, 5.382, 23.228], [6.056, 9.513, 22.935], [4.306, 5.38, 23.226], [7.806, 1.495, 24.698], [3.417, 10.029, 15.857], [7.806, 5.378, 23.225], [2.554, 6.794, 22.746], [2.555, 2.791, 24.323], [7.806, 10.629, 23.224], [4.305, 3.937, 24.751], [9.601, 1.907, 16.932], [3.532, 2.572, 18.604], [5.126, 2.333, 12.182], [2.69, 1.779, 20.694], [2.136, 10.016, 14.158], [9.724, 8.453, 19.08], [7.826, 2.993, 20.768], [7.464, 5.419, 11.858], [7.109, 8.826, 11.965], [2.701, 7.059, 17.194], [5.798, 9.775, 13.131], [10.06, 6.044, 15.126], [8.255, 4.779, 14.739], [0.815, 6.046, 17.492], [2.969, 5.694, 14.405], [4.303, 8.717, 14.503], [10.266, 8.353, 13.906], [2.779, 3.119, 12.098], [3.781, 3.34, 16.249], [9.418, 6.768, 16.988], [3.407, 3.81, 14.114], [8.052, 9.672, 19.294], [10.645, 10.124, 14.403], [9.384, 3.272, 18.803], [1.84, 8.429, 16.089], [7.453, 9.058, 17.54], [7.579, 1.771, 16.868], [6.989, 9.106, 14.565], [2.632, 8.04, 13.386], [5.582, 1.948, 17.406]]}, "run_times": ["melt and quench of 2 cells with the learned potential PET-MAD, 64 runs (174 atoms): 2,159 to 5,844 s each on 4 vCPUs (AMD EPYC, Intel Xeon).", "r²SCAN relaxation, 128 runs (174 atoms): 508 to 2,954 s each on 16 vCPUs (AMD EPYC, Intel Xeon).", "HSE06 single point, 4 runs (174 atoms): 959 to 1,443 s each on 16 vCPUs (AMD EPYC)."]}